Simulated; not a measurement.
{"formula": "La12Ni6Ag", "space_group": "Im-3", "property": "electric field gradients and quadrupole couplings", "method": {"name": "r²SCAN", "program": "our DFT code", "known_error": "In our tests on 74 crystals, 83 quadrupole couplings of various elements lay typically 10% from the measured ones, and within 25% four times in five, though small ones can be far off."}, "notes": ["The gradients are for atoms at rest. Vzz is the tensor's principal value of largest size. A coupling is the size of eQVzz/h, for the isotope's tabulated quadrupole moment Q (Stone, IAEA, INDC(NDS)-0833, 2021).", "The gradient at Ni is less sure than the known error says. In our repeats of gradients over 0.3 × 10²¹ V/m² that passed our other checks, our DFT code's and VASP's sizes differed by over a quarter at 17 of 48 sites of Ni and 12 of 44 of Ir, against 4% of all others."], "caution": "Some of these results are doubtful; see the notes after them.", "structure": {"cell": {"a": 10.149}, "sites": [["La", "24g", 0, 0.1834, 0.3092], ["Ni", "12e", 0.127, 0, 0.5], ["Ag", "2a", 0, 0, 0]], "relaxed_in": "r²SCAN", "starting_structure": "a calculated one from the Alexandria database"}, "values": {"sites": {"La": {"Vzz_1e21_V_per_m2": -6.83, "asymmetry": 0.4, "Vzz_axis": "at 83° to its shortest bond (to Ni)", "isotope": "139La", "quadrupole_coupling_size_MHz": 34.0, "highest_NQR_line_MHz": 7.17}, "Ni": {"Vzz_1e21_V_per_m2": 6.63, "asymmetry": 0.48, "isotope": "61Ni", "quadrupole_coupling_size_MHz": 26.0, "highest_NQR_line_MHz": 13.5}, "Ag": {"Vzz_1e21_V_per_m2": 0.0}}}, "ground_state": {"method": "r²SCAN", "program": "our DFT code", "energy_above_hull_meV_per_atom": 0, "magnetic_order": "none"}, "notes_on_the_results": {"notes": ["At Ni, a coarser mesh of k-points may change the gradient by up to a quarter, or by 0.04 × 10²¹ V/m² where it is small."]}, "run_times": {"this_property": ["Our DFT code, r²SCAN single point with electric field gradients, 2 runs (19 atoms): 19 s (6×6×6 k-mesh) and 32 s (8×8×8 k-mesh) on 16 vCPUs (Intel Xeon)."]}}